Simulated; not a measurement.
{"material": "amorphous Sc₂Si₂O₇ on GaN", "family": "amorphous insulators on GaN and silicon carbide", "design": {"channel": "GaN", "host": "Si", "guest": "Sc", "share": 0.5, "nitrogen": 0}, "what": "one periodic stack of amorphous Sc₂Si₂O₇ and GaN(0001), with two interfaces", "formula": "Ga120Sc22H18N120O86Si22", "method": "Quenched from the melt with the learned potential PET-MAD, and partly relaxed in r²SCAN with the channel's inner planes held. The barriers use this stack's line-up, HSE06 edges for the channel, and dielectric-dependent PBE0 edges for the vibrating glass. The channel is two mirrored halves, whose backs are capped with hydrogen and face each other across a gap.", "check_against_measurements": {"summary": "Barriers for holes were compared with 18 photoemission values from three groups, mostly of simple oxides on GaN. A change of insulator within one group's values was 0.63 eV off, against 1.03 eV for predicting no change, but among the metal oxides alone it was hardly better than predicting no change. Barriers for electrons failed the same check (1.6 eV off, no better than no change), and oxynitrides, the interface's own dipole and the other properties are unchecked.", "properties": {"barrier for holes": {"bar": "missed, with an error in a change of 0.63 eV, where 0.5 was allowed and predicting no change gives 1.03", "least_change_taken_as_resolved": "0.65 eV"}}, "failed": {"barrier for electrons": "an error in a change of 1.63 eV, against a bar of 0.50 and 1.60 for predicting no change"}}, "known_limit": "Against 12 measured cases on GaN and SiC, ten of this method's conduction edges were within about 0.8 eV, as often high as low. MgO's was about 3 eV too low, and that of an oxide of Al and Ti 1.5 eV too high. So a change in the barrier for electrons between insulators was no better than predicting none.", "caveats": ["By our own rule, a cell is partly crystallised if its cations' strongest Bragg peak is over half a perfect crystal's. Glassy ones have 0.15 to 0.4 of it, and some lie between.", "The hybrid's gaps of these glasses can miss those of real films by about 2 eV either way. Silica's is 9.9 eV against a measured 8.9 (Afanas'ev and Stesmans, 2000), and MgO's barriers on GaN are 2.3 eV for holes and 0.1 for electrons, against a measured 1.2 and 2.8 (Supardan and colleagues, 2019)."], "against_photoemission": "This very pair wasn't compared. In the check's SiO₂ on GaN, the barrier for holes is within 0.1 eV of the median of 2 series of measurements (whose values span 1.2 eV). This design may miss by another amount.", "quench_ps": 13.8, "partly_crystallised": false, "strongest_bragg_peak_of_the_cations": 0.326, "barriers_ev": {"electrons": 3.405, "holes": 0.901}, "r2scan_gap_at_one_k_point_ev": 1.858, "largest_force_left_ev_angstrom": 0.083, "structure_from_learned_potential": {"lattice_angstrom": [[9.567, 5.524, 0.0], [-9.567, 5.524, 0.0], [0.0, 0.0, 47.281]], "sites_fractional": [["Ga", 0.0115, 0.5003, 0.5945], ["Ga", 0.1693, 0.8363, 0.5927], ["Ga", 0.0014, 0.9987, 0.5931], ["Ga", 0.1668, 0.3279, 0.5916], ["Ga", 0.3377, 0.6682, 0.5928], ["Ga", 0.338, 0.1662, 0.5924], ["Ga", 0.507, 0.4964, 0.5954], ["Ga", 0.6693, 0.8343, 0.5914], ["Ga", 0.4972, 0.0004, 0.5927], ["Ga", 0.6787, 0.3365, 0.5929], ["Ga", 0.836, 0.6676, 0.5914], ["Ga", 0.8365, 0.1672, 0.5957], ["N", 0.1713, 0.6694, 0.5802], ["N", 0.3348, 0.0007, 0.5781], ["N", 0.1688, 0.1609, 0.5789], ["N", 0.3384, 0.4986, 0.5813], ["N", 0.5031, 0.8352, 0.58], ["N", 0.5074, 0.3325, 0.58], ["N", 0.666, 0.6647, 0.5796], ["N", 0.8361, 0.0022, 0.5799], ["N", 0.6692, 0.1642, 0.5808], ["N", 0.846, 0.506, 0.5795], ["N", 0.0012, 0.8338, 0.5795], ["N", 0.0014, 0.3315, 0.5796], ["Ga", 0.1666, 0.6667, 0.5386], ["Ga", 0.3335, 0.0003, 0.5377], ["Ga", 0.1668, 0.1652, 0.538], ["Ga", 0.3346, 0.4998, 0.539], ["Ga", 0.5002, 0.8338, 0.5383], ["Ga", 0.501, 0.3333, 0.5386], ["Ga", 0.6659, 0.6657, 0.5382], ["Ga", 0.8342, 0.0013, 0.5385], ["Ga", 0.6673, 0.1662, 0.539], ["Ga", 0.8355, 0.5009, 0.5383], ["Ga", 0.0004, 0.8338, 0.5382], ["Ga", 0.9994, 0.3329, 0.5385], ["N", 0.0, 0.5, 0.525], ["N", 0.1667, 0.8333, 0.525], ["N", 0.0, 0.0, 0.525], ["N", 0.1667, 0.3333, 0.525], ["N", 0.3333, 0.6667, 0.525], ["N", 0.3333, 0.1667, 0.525], ["N", 0.5, 0.5, 0.525], ["N", 0.6667, 0.8333, 0.525], ["N", 0.5, 0.0, 0.525], ["N", 0.6667, 0.3333, 0.525], ["N", 0.8333, 0.6667, 0.525], ["N", 0.8333, 0.1667, 0.525], ["Ga", 0.0, 0.5, 0.4836], ["Ga", 0.1667, 0.8333, 0.4836], ["Ga", 0.0, 0.0, 0.4836], ["Ga", 0.1667, 0.3333, 0.4836], ["Ga", 0.3333, 0.6667, 0.4836], ["Ga", 0.3333, 0.1667, 0.4836], ["Ga", 0.5, 0.5, 0.4836], ["Ga", 0.6667, 0.8333, 0.4836], ["Ga", 0.5, 0.0, 0.4836], ["Ga", 0.6667, 0.3333, 0.4836], ["Ga", 0.8333, 0.6667, 0.4836], ["Ga", 0.8333, 0.1667, 0.4836], ["N", 0.1667, 0.6667, 0.47], ["N", 0.3333, 1.0, 0.47], ["N", 0.1667, 0.1667, 0.47], ["N", 0.3333, 0.5, 0.47], ["N", 0.5, 0.8333, 0.47], ["N", 0.5, 0.3333, 0.47], ["N", 0.6667, 0.6667, 0.47], ["N", 0.8333, 1.0, 0.47], ["N", 0.6667, 0.1667, 0.47], ["N", 0.8333, 0.5, 0.47], ["N", 0.0, 0.8333, 0.47], ["N", 1.0, 0.3333, 0.47], ["Ga", 0.1667, 0.6667, 0.4286], ["Ga", 0.3333, 1.0, 0.4286], ["Ga", 0.1667, 0.1667, 0.4286], ["Ga", 0.3333, 0.5, 0.4286], ["Ga", 0.5, 0.8333, 0.4286], ["Ga", 0.5, 0.3333, 0.4286], ["Ga", 0.6667, 0.6667, 0.4286], ["Ga", 0.8333, 1.0, 0.4286], ["Ga", 0.6667, 0.1667, 0.4286], ["Ga", 0.8333, 0.5, 0.4286], ["Ga", 0.0, 0.8333, 0.4286], ["Ga", 1.0, 0.3333, 0.4286], ["N", 0.0, 0.5, 0.4151], ["N", 0.1667, 0.8333, 0.4151], ["N", 0.0, 0.0, 0.4151], ["N", 0.1667, 0.3333, 0.4151], ["N", 0.3333, 0.6667, 0.4151], ["N", 0.3333, 0.1667, 0.4151], ["N", 0.5, 0.5, 0.4151], ["N", 0.6667, 0.8333, 0.4151], ["N", 0.5, 0.0, 0.4151], ["N", 0.6667, 0.3333, 0.4151], ["N", 0.8333, 0.6667, 0.4151], ["N", 0.8333, 0.1667, 0.4151], ["Ga", 0.0, 0.5, 0.3737], ["Ga", 0.1667, 0.8333, 0.3737], ["Ga", 0.0, 0.0, 0.3737], ["Ga", 0.1667, 0.3333, 0.3737], ["Ga", 0.3333, 0.6667, 0.3737], ["Ga", 0.3333, 0.1667, 0.3737], ["Ga", 0.5, 0.5, 0.3737], ["Ga", 0.6667, 0.8333, 0.3737], ["Ga", 0.5, 0.0, 0.3737], ["Ga", 0.6667, 0.3333, 0.3737], ["Ga", 0.8333, 0.6667, 0.3737], ["Ga", 0.8333, 0.1667, 0.3737], ["N", 0.1667, 0.6667, 0.3602], ["N", 0.3333, 1.0, 0.3602], ["N", 0.1667, 0.1667, 0.3602], ["N", 0.3333, 0.5, 0.3602], ["N", 0.5, 0.8333, 0.3602], ["N", 0.5, 0.3333, 0.3602], ["N", 0.6667, 0.6667, 0.3602], ["N", 0.8333, 1.0, 0.3602], ["N", 0.6667, 0.1667, 0.3602], ["N", 0.8333, 0.5, 0.3602], ["N", 0.0, 0.8333, 0.3602], ["N", 1.0, 0.3333, 0.3602], ["H", 0.3333, 1.0, 0.3386], ["H", 0.1667, 0.1667, 0.3386], ["H", 0.3333, 0.5, 0.3386], ["H", 0.5, 0.8333, 0.3386], ["H", 0.6667, 0.6667, 0.3386], ["H", 0.6667, 0.1667, 0.3386], ["H", 0.8333, 0.5, 0.3386], ["H", 0.0, 0.8333, 0.3386], ["H", 1.0, 0.3333, 0.3386], ["Ga", 0.9973, 0.5065, 0.9993], ["Ga", 0.1661, 0.8328, 0.002], ["Ga", 0.0053, 0.9963, 0.9999], ["Ga", 0.1563, 0.3251, 0.9963], ["Ga", 0.3245, 0.6596, 0.9991], ["Ga", 0.3385, 0.1724, 0.0021], ["Ga", 0.4905, 0.4978, 1.0], ["Ga", 0.6577, 0.8278, 0.0015], ["Ga", 0.4928, 0.9986, 0.0006], ["Ga", 0.6715, 0.3345, 0.0017], ["Ga", 0.8233, 0.6627, 0.9996], ["Ga", 0.8236, 0.162, 0.999], ["N", 0.1643, 0.6674, 0.0147], ["N", 0.3302, 0.0032, 0.015], ["N", 0.1663, 0.1673, 0.0126], ["N", 0.3207, 0.4914, 0.0135], ["N", 0.4894, 0.8304, 0.0138], ["N", 0.504, 0.3367, 0.0134], ["N", 0.6559, 0.6623, 0.0143], ["N", 0.8359, 0.9998, 0.0111], ["N", 0.6637, 0.1624, 0.0146], ["N", 0.831, 0.5014, 0.0149], ["N", 0.9954, 0.8296, 0.0131], ["N", 0.9926, 0.331, 0.0103], ["Ga", 0.1669, 0.6665, 0.0552], ["Ga", 0.3334, 0.0004, 0.0557], ["Ga", 0.1667, 0.1677, 0.0547], ["Ga", 0.3314, 0.499, 0.0545], ["Ga", 0.4974, 0.8325, 0.0548], ["Ga", 0.5013, 0.3346, 0.0551], ["Ga", 0.6652, 0.6655, 0.0551], ["Ga", 0.8338, 0.0003, 0.0544], ["Ga", 0.6665, 0.166, 0.0554], ["Ga", 0.8337, 0.5006, 0.0553], ["Ga", 0.9992, 0.8324, 0.0549], ["Ga", 0.9996, 0.3337, 0.0537], ["N", 0.0, 0.5, 0.0685], ["N", 0.1667, 0.8333, 0.0685], ["N", 0.0, 0.0, 0.0685], ["N", 0.1667, 0.3333, 0.0685], ["N", 0.3333, 0.6667, 0.0685], ["N", 0.3333, 0.1667, 0.0685], ["N", 0.5, 0.5, 0.0685], ["N", 0.6667, 0.8333, 0.0685], ["N", 0.5, 0.0, 0.0685], ["N", 0.6667, 0.3333, 0.0685], ["N", 0.8333, 0.6667, 0.0685], ["N", 0.8333, 0.1667, 0.0685], ["Ga", 0.0, 0.5, 0.1099], ["Ga", 0.1667, 0.8333, 0.1099], ["Ga", 0.0, 0.0, 0.1099], ["Ga", 0.1667, 0.3333, 0.1099], ["Ga", 0.3333, 0.6667, 0.1099], ["Ga", 0.3333, 0.1667, 0.1099], ["Ga", 0.5, 0.5, 0.1099], ["Ga", 0.6667, 0.8333, 0.1099], ["Ga", 0.5, 0.0, 0.1099], ["Ga", 0.6667, 0.3333, 0.1099], ["Ga", 0.8333, 0.6667, 0.1099], ["Ga", 0.8333, 0.1667, 0.1099], ["N", 0.1667, 0.6667, 0.1234], ["N", 0.3333, 1.0, 0.1234], ["N", 0.1667, 0.1667, 0.1234], ["N", 0.3333, 0.5, 0.1234], ["N", 0.5, 0.8333, 0.1234], ["N", 0.5, 0.3333, 0.1234], ["N", 0.6667, 0.6667, 0.1234], ["N", 0.8333, 1.0, 0.1234], ["N", 0.6667, 0.1667, 0.1234], ["N", 0.8333, 0.5, 0.1234], ["N", 0.0, 0.8333, 0.1234], ["N", 1.0, 0.3333, 0.1234], ["Ga", 0.1667, 0.6667, 0.1648], ["Ga", 0.3333, 1.0, 0.1648], ["Ga", 0.1667, 0.1667, 0.1648], ["Ga", 0.3333, 0.5, 0.1648], ["Ga", 0.5, 0.8333, 0.1648], ["Ga", 0.5, 0.3333, 0.1648], ["Ga", 0.6667, 0.6667, 0.1648], ["Ga", 0.8333, 1.0, 0.1648], ["Ga", 0.6667, 0.1667, 0.1648], ["Ga", 0.8333, 0.5, 0.1648], ["Ga", 0.0, 0.8333, 0.1648], ["Ga", 1.0, 0.3333, 0.1648], ["N", 0.0, 0.5, 0.1783], ["N", 0.1667, 0.8333, 0.1783], ["N", 0.0, 0.0, 0.1783], ["N", 0.1667, 0.3333, 0.1783], ["N", 0.3333, 0.6667, 0.1783], ["N", 0.3333, 0.1667, 0.1783], ["N", 0.5, 0.5, 0.1783], ["N", 0.6667, 0.8333, 0.1783], ["N", 0.5, 0.0, 0.1783], ["N", 0.6667, 0.3333, 0.1783], ["N", 0.8333, 0.6667, 0.1783], ["N", 0.8333, 0.1667, 0.1783], ["Ga", 0.0, 0.5, 0.2197], ["Ga", 0.1667, 0.8333, 0.2197], ["Ga", 0.0, 0.0, 0.2197], ["Ga", 0.1667, 0.3333, 0.2197], ["Ga", 0.3333, 0.6667, 0.2197], ["Ga", 0.3333, 0.1667, 0.2197], ["Ga", 0.5, 0.5, 0.2197], ["Ga", 0.6667, 0.8333, 0.2197], ["Ga", 0.5, 0.0, 0.2197], ["Ga", 0.6667, 0.3333, 0.2197], ["Ga", 0.8333, 0.6667, 0.2197], ["Ga", 0.8333, 0.1667, 0.2197], ["N", 0.1667, 0.6667, 0.2333], ["N", 0.3333, 1.0, 0.2333], ["N", 0.1667, 0.1667, 0.2333], ["N", 0.3333, 0.5, 0.2333], ["N", 0.5, 0.8333, 0.2333], ["N", 0.5, 0.3333, 0.2333], ["N", 0.6667, 0.6667, 0.2333], ["N", 0.8333, 1.0, 0.2333], ["N", 0.6667, 0.1667, 0.2333], ["N", 0.8333, 0.5, 0.2333], ["N", 0.0, 0.8333, 0.2333], ["N", 1.0, 0.3333, 0.2333], ["H", 0.3333, 1.0, 0.2548], ["H", 0.1667, 0.1667, 0.2548], ["H", 0.3333, 0.5, 0.2548], ["H", 0.5, 0.8333, 0.2548], ["H", 0.6667, 0.6667, 0.2548], ["H", 0.6667, 0.1667, 0.2548], ["H", 0.8333, 0.5, 0.2548], ["H", 0.0, 0.8333, 0.2548], ["H", 1.0, 0.3333, 0.2548], ["O", 0.8135, 0.3562, 0.7383], ["Sc", 0.9598, 0.5193, 0.7629], ["Si", 0.8168, 0.7374, 0.7538], ["O", 0.4835, 0.7648, 0.7615], ["O", 0.2714, 0.0201, 0.9155], ["O", 0.3324, 0.8671, 0.7249], ["O", 0.8102, 0.8136, 0.6775], ["O", 0.006, 0.6779, 0.9146], ["O", 0.0066, 0.5922, 0.8086], ["O", 0.5128, 0.3204, 0.8756], ["O", 0.6746, 0.297, 0.6816], ["O", 0.7399, 0.1117, 0.9559], ["O", 0.4304, 0.6295, 0.9131], ["O", 0.8558, 0.3584, 0.7908], ["O", 0.6037, 0.1867, 0.9147], ["O", 0.0751, 0.5862, 0.7233], ["O", 0.706, 0.3229, 0.9634], ["O", 0.3341, 0.8066, 0.9084], ["Sc", 0.2615, 0.4838, 0.931], ["O", 0.5238, 0.4634, 0.6339], ["Sc", 0.8387, 0.5473, 0.9391], ["O", 0.4511, 0.977, 0.6313], ["O", 0.1576, 0.5507, 0.7706], ["O", 0.0142, 0.3177, 0.6804], ["Si", 0.0535, 0.6402, 0.6931], ["O", 0.1638, 0.2252, 0.8577], ["Sc", 0.8715, 0.3408, 0.66], ["Si", 0.3212, 0.9991, 0.6436], ["Sc", 0.1618, 0.6853, 0.9364], ["O", 0.5593, 0.0024, 0.6805], ["O", 0.4605, 0.968, 0.7924], ["O", 0.1781, 0.8734, 0.6305], ["Si", 0.24, 0.921, 0.707], ["Si", 0.833, 0.2167, 0.7393], ["Sc", 0.2867, 0.6706, 0.741], ["O", 0.6486, 0.5437, 0.6913], ["Si", 0.3805, 0.3172, 0.7614], ["Si", 0.0673, 0.0712, 0.8731], ["O", 0.8209, 0.009, 0.805], ["O", 0.0546, 0.1121, 0.9063], ["O", 0.8656, 0.9924, 0.9432], ["Sc", 0.3609, 0.3694, 0.8699], ["O", 0.5678, 0.3899, 0.9288], ["O", 0.9577, 0.8836, 0.7544], ["O", 0.5467, 0.7259, 0.6849], ["Sc", 0.6298, 0.9311, 0.7852], ["O", 0.0698, 0.4885, 0.6324], ["O", 0.279, 0.4803, 0.6681], ["Si", 0.0559, 0.7393, 0.8258], ["O", 0.4002, 0.5364, 0.8483], ["O", 0.8161, 0.6873, 0.6312], ["O", 0.4898, 0.0504, 0.9636], ["O", 0.8584, 0.1808, 0.6345], ["Sc", 0.7997, 0.8424, 0.8241], ["O", 0.3644, 0.1737, 0.7743], ["Sc", 0.2531, 0.9029, 0.8799], ["O", 0.3464, 0.182, 0.9598], ["O", 0.957, 0.9712, 0.6333], ["Si", 0.6146, 0.3302, 0.9005], ["O", 0.0981, 0.7141, 0.8576], ["Si", 0.4132, 0.3371, 0.9405], ["Si", 0.6692, 0.701, 0.6956], ["Sc", 0.9884, 0.537, 0.8833], ["O", 0.7219, 0.0889, 0.7586], ["O", 0.1321, 0.9745, 0.8688], ["O", 0.7872, 0.6534, 0.9628], ["Si", 0.704, 0.9513, 0.9433], ["O", 0.3166, 0.3361, 0.9147], ["O", 0.1903, 0.6606, 0.6747], ["Sc", 0.5182, 0.6106, 0.7599], ["O", 0.3761, 0.4333, 0.7825], ["O", 0.779, 0.1592, 0.7065], ["O", 0.7009, 0.7311, 0.7292], ["O", 0.6145, 0.9138, 0.9149], ["Sc", 0.6826, 0.4144, 0.7227], ["O", 0.1677, 0.2794, 0.6287], ["Sc", 0.018, 0.1692, 0.6568], ["O", 0.0931, 0.257, 0.9567], ["Si", 0.2144, 0.5648, 0.652], ["O", 0.9352, 0.7772, 0.8233], ["O", 0.6188, 0.827, 0.9647], ["O", 0.0845, 0.7993, 0.6977], ["Si", 0.2356, 0.0143, 0.9472], ["O", 0.4999, 0.7922, 0.8689], ["O", 0.2689, 0.6116, 0.9625], ["Sc", 0.172, 0.3542, 0.7091], ["O", 0.1217, 0.5133, 0.9103], ["Sc", 0.1294, 0.0606, 0.7619], ["O", 0.526, 0.4127, 0.7445], ["O", 0.067, 0.3695, 0.8148], ["Sc", 0.1598, 0.3713, 0.7762], ["O", 0.3866, 0.9665, 0.8482], ["O", 0.7799, 0.4428, 0.8992], ["O", 0.7497, 0.3757, 0.6291], ["Sc", 0.7063, 0.492, 0.6541], ["O", 0.8323, 0.6006, 0.7464], ["O", 0.187, 0.2151, 0.6824], ["Si", 0.6279, 0.1694, 0.9479], ["O", 0.2331, 0.2615, 0.7432], ["O", 0.4107, 0.4418, 0.964], ["Sc", 0.3293, 0.3343, 0.654], ["Sc", 0.519, 0.8437, 0.6578], ["O", 0.0889, 0.0176, 0.9577], ["O", 0.3437, 0.7321, 0.8235], ["Sc", 0.9966, 0.1653, 0.8243], ["Si", 0.4532, 0.6979, 0.8404], ["O", 0.2397, 0.0216, 0.7315], ["O", 0.3464, 0.1527, 0.6323], ["O", 0.9103, 0.406, 0.8505], ["O", 0.1084, 0.1705, 0.7925], ["O", 0.2069, 0.8721, 0.9636], ["Si", 0.6284, 0.1452, 0.6978], ["O", 0.9207, 0.0067, 0.8553], ["O", 0.5478, 0.1677, 0.7245], ["O", 0.0013, 0.2744, 0.7424], ["O", 0.9078, 0.5402, 0.6766], ["O", 0.6802, 0.8364, 0.6319], ["Si", 0.0285, 0.1072, 0.9393], ["Si", 0.8186, 0.8278, 0.6436], ["Si", 0.9541, 0.4264, 0.818], ["O", 0.3278, 0.524, 0.7301], ["O", 0.9934, 0.5548, 0.963], ["O", 0.3467, 0.6801, 0.6323], ["O", 0.1964, 0.852, 0.8078], ["O", 0.5919, 0.7712, 0.8205], ["Si", 0.4659, 0.7817, 0.9022], ["Sc", 0.4194, 0.0435, 0.7545], ["O", 0.7149, 0.7126, 0.7806], ["Si", 0.3519, 0.8843, 0.819], ["O", 0.3161, 0.003, 0.6777]]}, "structure_after_r2scan": {"lattice_angstrom": [[9.567, 5.524, 0.0], [-9.567, 5.524, 0.0], [0.0, 0.0, 47.281]], "sites_fractional": [["Ga", 0.0114, 0.4993, 0.5951], ["Ga", 0.1697, 0.8359, 0.593], ["Ga", 0.0021, 0.9987, 0.5933], ["Ga", 0.1675, 0.3279, 0.5921], ["Ga", 0.3379, 0.6679, 0.5931], ["Ga", 0.3384, 0.1659, 0.5927], ["Ga", 0.508, 0.4959, 0.5956], ["Ga", 0.6698, 0.8342, 0.5918], ["Ga", 0.4975, 1.0, 0.593], ["Ga", 0.6796, 0.3359, 0.5936], ["Ga", 0.8368, 0.6675, 0.5919], ["Ga", 0.8374, 0.1669, 0.5963], ["N", 0.1716, 0.6689, 0.5803], ["N", 0.3353, 0.0004, 0.5782], ["N", 0.1693, 0.1609, 0.579], ["N", 0.3391, 0.4985, 0.5814], ["N", 0.5036, 0.835, 0.5801], ["N", 0.5083, 0.332, 0.5801], ["N", 0.6671, 0.6648, 0.5797], ["N", 0.8368, 0.0019, 0.58], ["N", 0.6699, 0.1639, 0.5811], ["N", 0.8462, 0.506, 0.5798], ["N", 0.0018, 0.8337, 0.5796], ["N", 0.0018, 0.3309, 0.5799], ["Ga", 0.1665, 0.6666, 0.5389], ["Ga", 0.3335, 0.0003, 0.5379], ["Ga", 0.1669, 0.1652, 0.5382], ["Ga", 0.3347, 0.4997, 0.5392], ["Ga", 0.5003, 0.8339, 0.5385], ["Ga", 0.5013, 0.3332, 0.5389], ["Ga", 0.666, 0.6657, 0.5385], ["Ga", 0.8343, 0.0015, 0.5387], ["Ga", 0.6675, 0.1663, 0.5393], ["Ga", 0.8357, 0.5011, 0.5386], ["Ga", 0.0004, 0.8338, 0.5384], ["Ga", 0.9995, 0.3329, 0.5388], ["N", 0.0, 0.5, 0.525], ["N", 0.1667, 0.8333, 0.525], ["N", 0.0, 0.0, 0.525], ["N", 0.1667, 0.3333, 0.525], ["N", 0.3333, 0.6667, 0.525], ["N", 0.3333, 0.1667, 0.525], ["N", 0.5, 0.5, 0.525], ["N", 0.6667, 0.8333, 0.525], ["N", 0.5, 0.0, 0.525], ["N", 0.6667, 0.3333, 0.525], ["N", 0.8333, 0.6667, 0.525], ["N", 0.8333, 0.1667, 0.525], ["Ga", 0.0, 0.5, 0.4836], ["Ga", 0.1667, 0.8333, 0.4836], ["Ga", 0.0, 0.0, 0.4836], ["Ga", 0.1667, 0.3333, 0.4836], ["Ga", 0.3333, 0.6667, 0.4836], ["Ga", 0.3333, 0.1667, 0.4836], ["Ga", 0.5, 0.5, 0.4836], ["Ga", 0.6667, 0.8333, 0.4836], ["Ga", 0.5, 0.0, 0.4836], ["Ga", 0.6667, 0.3333, 0.4836], ["Ga", 0.8333, 0.6667, 0.4836], ["Ga", 0.8333, 0.1667, 0.4836], ["N", 0.1667, 0.6667, 0.47], ["N", 0.3333, 1.0, 0.47], ["N", 0.1667, 0.1667, 0.47], ["N", 0.3333, 0.5, 0.47], ["N", 0.5, 0.8333, 0.47], ["N", 0.5, 0.3333, 0.47], ["N", 0.6667, 0.6667, 0.47], ["N", 0.8333, 1.0, 0.47], ["N", 0.6667, 0.1667, 0.47], ["N", 0.8333, 0.5, 0.47], ["N", 0.0, 0.8333, 0.47], ["N", 1.0, 0.3333, 0.47], ["Ga", 0.1667, 0.6667, 0.4286], ["Ga", 0.3333, 1.0, 0.4286], ["Ga", 0.1667, 0.1667, 0.4286], ["Ga", 0.3333, 0.5, 0.4286], ["Ga", 0.5, 0.8333, 0.4286], ["Ga", 0.5, 0.3333, 0.4286], ["Ga", 0.6667, 0.6667, 0.4286], ["Ga", 0.8333, 1.0, 0.4286], ["Ga", 0.6667, 0.1667, 0.4286], ["Ga", 0.8333, 0.5, 0.4286], ["Ga", 0.0, 0.8333, 0.4286], ["Ga", 1.0, 0.3333, 0.4286], ["N", 0.0, 0.5, 0.4151], ["N", 0.1667, 0.8333, 0.4151], ["N", 0.0, 0.0, 0.4151], ["N", 0.1667, 0.3333, 0.4151], ["N", 0.3333, 0.6667, 0.4151], ["N", 0.3333, 0.1667, 0.4151], ["N", 0.5, 0.5, 0.4151], ["N", 0.6667, 0.8333, 0.4151], ["N", 0.5, 0.0, 0.4151], ["N", 0.6667, 0.3333, 0.4151], ["N", 0.8333, 0.6667, 0.4151], ["N", 0.8333, 0.1667, 0.4151], ["Ga", 0.0, 0.5, 0.3737], ["Ga", 0.1667, 0.8333, 0.3737], ["Ga", 0.0, 0.0, 0.3737], ["Ga", 0.1667, 0.3333, 0.3737], ["Ga", 0.3333, 0.6667, 0.3737], ["Ga", 0.3333, 0.1667, 0.3737], ["Ga", 0.5, 0.5, 0.3737], ["Ga", 0.6667, 0.8333, 0.3737], ["Ga", 0.5, 0.0, 0.3737], ["Ga", 0.6667, 0.3333, 0.3737], ["Ga", 0.8333, 0.6667, 0.3737], ["Ga", 0.8333, 0.1667, 0.3737], ["N", 0.1667, 0.6667, 0.3602], ["N", 0.3333, 1.0, 0.3602], ["N", 0.1667, 0.1667, 0.3602], ["N", 0.3333, 0.5, 0.3602], ["N", 0.5, 0.8333, 0.3602], ["N", 0.5, 0.3333, 0.3602], ["N", 0.6667, 0.6667, 0.3602], ["N", 0.8333, 1.0, 0.3602], ["N", 0.6667, 0.1667, 0.3602], ["N", 0.8333, 0.5, 0.3602], ["N", 0.0, 0.8333, 0.3602], ["N", 1.0, 0.3333, 0.3602], ["H", 0.3333, 1.0, 0.3386], ["H", 0.1667, 0.1667, 0.3386], ["H", 0.3333, 0.5, 0.3386], ["H", 0.5, 0.8333, 0.3386], ["H", 0.6667, 0.6667, 0.3386], ["H", 0.6667, 0.1667, 0.3386], ["H", 0.8333, 0.5, 0.3386], ["H", 0.0, 0.8333, 0.3386], ["H", 1.0, 0.3333, 0.3386], ["Ga", 0.9975, 0.5083, 0.9989], ["Ga", 0.1665, 0.8347, 0.0015], ["Ga", 0.0047, 0.9981, 0.9998], ["Ga", 0.1568, 0.3272, 0.9962], ["Ga", 0.3247, 0.6609, 0.9991], ["Ga", 0.3381, 0.1736, 0.0017], ["Ga", 0.4911, 0.4991, 0.9997], ["Ga", 0.6583, 0.8293, 0.0014], ["Ga", 0.4936, 0.0008, 0.0007], ["Ga", 0.672, 0.3358, 0.0018], ["Ga", 0.8236, 0.6642, 0.9994], ["Ga", 0.8241, 0.1637, 0.999], ["N", 0.1647, 0.6695, 0.0145], ["N", 0.3305, 0.0049, 0.0148], ["N", 0.1663, 0.1683, 0.0125], ["N", 0.3216, 0.4926, 0.0134], ["N", 0.4901, 0.832, 0.0137], ["N", 0.5037, 0.3375, 0.0133], ["N", 0.6561, 0.6637, 0.0142], ["N", 0.836, 0.0013, 0.0114], ["N", 0.6644, 0.164, 0.0148], ["N", 0.8315, 0.5031, 0.0149], ["N", 0.9962, 0.8317, 0.013], ["N", 0.9934, 0.333, 0.0105], ["Ga", 0.1668, 0.6668, 0.055], ["Ga", 0.3333, 0.0006, 0.0555], ["Ga", 0.1667, 0.1679, 0.0545], ["Ga", 0.3314, 0.499, 0.0543], ["Ga", 0.4974, 0.8327, 0.0547], ["Ga", 0.5012, 0.3347, 0.0549], ["Ga", 0.665, 0.6655, 0.055], ["Ga", 0.8339, 0.0006, 0.0543], ["Ga", 0.6665, 0.1662, 0.0554], ["Ga", 0.8338, 0.5009, 0.0551], ["Ga", 0.9992, 0.8326, 0.0547], ["Ga", 0.9996, 0.334, 0.0535], ["N", 0.0, 0.5, 0.0685], ["N", 0.1667, 0.8333, 0.0685], ["N", 0.0, 0.0, 0.0685], ["N", 0.1667, 0.3333, 0.0685], ["N", 0.3333, 0.6667, 0.0685], ["N", 0.3333, 0.1667, 0.0685], ["N", 0.5, 0.5, 0.0685], ["N", 0.6667, 0.8333, 0.0685], ["N", 0.5, 0.0, 0.0685], ["N", 0.6667, 0.3333, 0.0685], ["N", 0.8333, 0.6667, 0.0685], ["N", 0.8333, 0.1667, 0.0685], ["Ga", 0.0, 0.5, 0.1099], ["Ga", 0.1667, 0.8333, 0.1099], ["Ga", 0.0, 0.0, 0.1099], ["Ga", 0.1667, 0.3333, 0.1099], ["Ga", 0.3333, 0.6667, 0.1099], ["Ga", 0.3333, 0.1667, 0.1099], ["Ga", 0.5, 0.5, 0.1099], ["Ga", 0.6667, 0.8333, 0.1099], ["Ga", 0.5, 0.0, 0.1099], ["Ga", 0.6667, 0.3333, 0.1099], ["Ga", 0.8333, 0.6667, 0.1099], ["Ga", 0.8333, 0.1667, 0.1099], ["N", 0.1667, 0.6667, 0.1234], ["N", 0.3333, 1.0, 0.1234], ["N", 0.1667, 0.1667, 0.1234], ["N", 0.3333, 0.5, 0.1234], ["N", 0.5, 0.8333, 0.1234], ["N", 0.5, 0.3333, 0.1234], ["N", 0.6667, 0.6667, 0.1234], ["N", 0.8333, 1.0, 0.1234], ["N", 0.6667, 0.1667, 0.1234], ["N", 0.8333, 0.5, 0.1234], ["N", 0.0, 0.8333, 0.1234], ["N", 1.0, 0.3333, 0.1234], ["Ga", 0.1667, 0.6667, 0.1648], ["Ga", 0.3333, 1.0, 0.1648], ["Ga", 0.1667, 0.1667, 0.1648], ["Ga", 0.3333, 0.5, 0.1648], ["Ga", 0.5, 0.8333, 0.1648], ["Ga", 0.5, 0.3333, 0.1648], ["Ga", 0.6667, 0.6667, 0.1648], ["Ga", 0.8333, 1.0, 0.1648], ["Ga", 0.6667, 0.1667, 0.1648], ["Ga", 0.8333, 0.5, 0.1648], ["Ga", 0.0, 0.8333, 0.1648], ["Ga", 1.0, 0.3333, 0.1648], ["N", 0.0, 0.5, 0.1783], ["N", 0.1667, 0.8333, 0.1783], ["N", 0.0, 0.0, 0.1783], ["N", 0.1667, 0.3333, 0.1783], ["N", 0.3333, 0.6667, 0.1783], ["N", 0.3333, 0.1667, 0.1783], ["N", 0.5, 0.5, 0.1783], ["N", 0.6667, 0.8333, 0.1783], ["N", 0.5, 0.0, 0.1783], ["N", 0.6667, 0.3333, 0.1783], ["N", 0.8333, 0.6667, 0.1783], ["N", 0.8333, 0.1667, 0.1783], ["Ga", 0.0, 0.5, 0.2197], ["Ga", 0.1667, 0.8333, 0.2197], ["Ga", 0.0, 0.0, 0.2197], ["Ga", 0.1667, 0.3333, 0.2197], ["Ga", 0.3333, 0.6667, 0.2197], ["Ga", 0.3333, 0.1667, 0.2197], ["Ga", 0.5, 0.5, 0.2197], ["Ga", 0.6667, 0.8333, 0.2197], ["Ga", 0.5, 0.0, 0.2197], ["Ga", 0.6667, 0.3333, 0.2197], ["Ga", 0.8333, 0.6667, 0.2197], ["Ga", 0.8333, 0.1667, 0.2197], ["N", 0.1667, 0.6667, 0.2333], ["N", 0.3333, 1.0, 0.2333], ["N", 0.1667, 0.1667, 0.2333], ["N", 0.3333, 0.5, 0.2333], ["N", 0.5, 0.8333, 0.2333], ["N", 0.5, 0.3333, 0.2333], ["N", 0.6667, 0.6667, 0.2333], ["N", 0.8333, 1.0, 0.2333], ["N", 0.6667, 0.1667, 0.2333], ["N", 0.8333, 0.5, 0.2333], ["N", 0.0, 0.8333, 0.2333], ["N", 1.0, 0.3333, 0.2333], ["H", 0.3333, 1.0, 0.2548], ["H", 0.1667, 0.1667, 0.2548], ["H", 0.3333, 0.5, 0.2548], ["H", 0.5, 0.8333, 0.2548], ["H", 0.6667, 0.6667, 0.2548], ["H", 0.6667, 0.1667, 0.2548], ["H", 0.8333, 0.5, 0.2548], ["H", 0.0, 0.8333, 0.2548], ["H", 1.0, 0.3333, 0.2548], ["O", 0.8119, 0.3581, 0.7382], ["Sc", 0.9587, 0.5184, 0.763], ["Si", 0.8161, 0.7379, 0.7541], ["O", 0.4832, 0.765, 0.7619], ["O", 0.2774, 0.0282, 0.9151], ["O", 0.3309, 0.8676, 0.7253], ["O", 0.8113, 0.8179, 0.6778], ["O", 0.0118, 0.6827, 0.9142], ["O", 0.003, 0.5905, 0.8085], ["O", 0.5168, 0.3192, 0.8756], ["O", 0.6628, 0.2977, 0.6812], ["O", 0.7436, 0.1155, 0.9569], ["O", 0.4404, 0.643, 0.9148], ["O", 0.8592, 0.3552, 0.7908], ["O", 0.6104, 0.1892, 0.915], ["O", 0.0757, 0.586, 0.7236], ["O", 0.7078, 0.3258, 0.9637], ["O", 0.3366, 0.8126, 0.9087], ["Sc", 0.2707, 0.4916, 0.9306], ["O", 0.5267, 0.4632, 0.6338], ["Sc", 0.8427, 0.554, 0.9385], ["O", 0.4526, 0.9784, 0.6316], ["O", 0.1563, 0.5503, 0.7709], ["O", 0.0189, 0.3189, 0.68], ["Si", 0.054, 0.638, 0.6932], ["O", 0.1668, 0.2212, 0.8569], ["Sc", 0.8663, 0.3314, 0.662], ["Si", 0.3218, 0.9991, 0.6439], ["Sc", 0.1652, 0.688, 0.9365], ["O", 0.5559, 0.0028, 0.6813], ["O", 0.4609, 0.9683, 0.7927], ["O", 0.1797, 0.8728, 0.6307], ["Si", 0.238, 0.9202, 0.7072], ["Si", 0.8325, 0.2197, 0.7379], ["Sc", 0.2873, 0.6723, 0.7418], ["O", 0.6508, 0.5474, 0.6912], ["Si", 0.379, 0.3174, 0.7616], ["Si", 0.0649, 0.0707, 0.873], ["O", 0.8182, 0.0084, 0.8047], ["O", 0.0567, 0.1197, 0.9058], ["O", 0.8688, 0.997, 0.9429], ["Sc", 0.3632, 0.365, 0.869], ["O", 0.5714, 0.3906, 0.9286], ["O", 0.9575, 0.8832, 0.7545], ["O", 0.5476, 0.7282, 0.6853], ["Sc", 0.6317, 0.9341, 0.7845], ["O", 0.0747, 0.4877, 0.632], ["O", 0.2834, 0.4813, 0.6679], ["Si", 0.0557, 0.7388, 0.8254], ["O", 0.4012, 0.5394, 0.8504], ["O", 0.817, 0.6876, 0.6316], ["O", 0.4929, 0.0536, 0.9637], ["O", 0.859, 0.1778, 0.635], ["Sc", 0.7984, 0.8416, 0.8235], ["O", 0.3626, 0.174, 0.7744], ["Sc", 0.2495, 0.9023, 0.8801], ["O", 0.3482, 0.1853, 0.9595], ["O", 0.958, 0.9708, 0.6332], ["Si", 0.6195, 0.331, 0.9004], ["O", 0.0996, 0.7138, 0.8571], ["Si", 0.417, 0.3399, 0.94], ["Si", 0.6706, 0.7037, 0.6959], ["Sc", 0.9924, 0.5384, 0.8831], ["O", 0.7202, 0.0867, 0.756], ["O", 0.1209, 0.966, 0.8702], ["O", 0.7879, 0.6564, 0.9627], ["Si", 0.7077, 0.9564, 0.9434], ["O", 0.3227, 0.342, 0.9141], ["O", 0.1904, 0.6578, 0.6748], ["Sc", 0.5168, 0.6104, 0.7607], ["O", 0.3733, 0.4322, 0.7829], ["O", 0.7801, 0.1732, 0.7041], ["O", 0.7011, 0.7324, 0.7295], ["O", 0.6178, 0.9254, 0.9153], ["Sc", 0.6805, 0.4172, 0.7231], ["O", 0.1717, 0.2789, 0.6289], ["Sc", 0.0219, 0.1688, 0.6572], ["O", 0.0961, 0.2596, 0.9568], ["Si", 0.2166, 0.564, 0.6521], ["O", 0.937, 0.7794, 0.8232], ["O", 0.6235, 0.8313, 0.9646], ["O", 0.0839, 0.7972, 0.6973], ["Si", 0.238, 0.0179, 0.9466], ["O", 0.5039, 0.7987, 0.8694], ["O", 0.2685, 0.6116, 0.9628], ["Sc", 0.1737, 0.3564, 0.7095], ["O", 0.1286, 0.5189, 0.9102], ["Sc", 0.1281, 0.0608, 0.7621], ["O", 0.5231, 0.4148, 0.7444], ["O", 0.0706, 0.3714, 0.8155], ["Sc", 0.1586, 0.3719, 0.7763], ["O", 0.3816, 0.9687, 0.8483], ["O", 0.7845, 0.4448, 0.8993], ["O", 0.7546, 0.3752, 0.6294], ["Sc", 0.7083, 0.4896, 0.6546], ["O", 0.8304, 0.6006, 0.7469], ["O", 0.1898, 0.2159, 0.6825], ["Si", 0.6316, 0.1729, 0.9483], ["O", 0.2322, 0.262, 0.7434], ["O", 0.416, 0.4451, 0.9635], ["Sc", 0.3329, 0.3351, 0.6546], ["Sc", 0.5187, 0.8444, 0.6584], ["O", 0.0913, 0.0206, 0.9569], ["O", 0.3448, 0.7339, 0.8246], ["Sc", 0.9936, 0.1651, 0.8241], ["Si", 0.4549, 0.7004, 0.8415], ["O", 0.237, 0.0211, 0.7315], ["O", 0.3477, 0.1525, 0.6323], ["O", 0.9117, 0.406, 0.8505], ["O", 0.104, 0.1701, 0.7921], ["O", 0.2091, 0.8758, 0.9632], ["Si", 0.6216, 0.1478, 0.6976], ["O", 0.9187, 0.0091, 0.8553], ["O", 0.5448, 0.1694, 0.725], ["O", 1.0, 0.2763, 0.7413], ["O", 0.9074, 0.5348, 0.6772], ["O", 0.6806, 0.8361, 0.6321], ["Si", 0.0316, 0.1117, 0.9389], ["Si", 0.8193, 0.8283, 0.6438], ["Si", 0.9562, 0.4263, 0.8181], ["O", 0.3271, 0.5255, 0.7305], ["O", 0.994, 0.5582, 0.9628], ["O", 0.3492, 0.6814, 0.6325], ["O", 0.1965, 0.8498, 0.8073], ["O", 0.5908, 0.7687, 0.8209], ["Si", 0.4703, 0.791, 0.9027], ["Sc", 0.417, 0.0433, 0.7549], ["O", 0.715, 0.7152, 0.7809], ["Si", 0.3518, 0.885, 0.8192], ["O", 0.3149, 0.0033, 0.678]]}, "definitions": "The barrier for holes is the channel's valence edge less the insulator's, and that for electrons is the insulator's conduction edge less the channel's. By our own rule, the glass's valence edge passes over one filled level for every 20 anions, which in oxides usually puts it 0.2 to 0.7 eV under the highest, and with nitrogen can put it further. Its conduction edge passes over up to as many empty levels that are spread over fewer than ten atoms.", "run_times": ["r²SCAN and HSE06 on the channel's crystal (4 atoms): 11 s on 16 vCPUs (Intel Xeon).", "melt, quench and vibrations of the glass with PET-MAD, 6 runs (110 atoms): 1,724 to 2,504 s each on 4 vCPUs (AMD EPYC).", "r²SCAN relaxation of the glass in the DFT code, 6 runs (110 atoms): 144 to 370 s each on 16 vCPUs (AMD EPYC, Intel Xeon).", "levels of the glass in the DFT code, once with HSE06 and twice with dielectric-dependent PBE0, 6 runs (110 atoms): 204 to 1,012 s each on 16 vCPUs (AMD EPYC).", "melt and quench of the insulator on the channel with PET-MAD, 10 runs (298 atoms): 1,475 to 3,353 s each on 16 vCPUs (AMD EPYC).", "r²SCAN relaxation of the stack in the DFT code, 10 runs (388 atoms): 315 to 712 s each on 16 vCPUs (AMD EPYC, Intel Xeon)."]}